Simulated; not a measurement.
{"material": "amorphous Sn₆₄W₂₀Al₁₆ oxide", "family": "amorphous oxide semiconductors", "design": {"base": "Sn", "second": "Al", "second_percent": 16, "third": "W", "third_percent": 20, "fourth": null, "fourth_percent": 0}, "nominal_atomic_percent": {"Al": 5.13, "O": 67.95, "Sn": 20.51, "W": 6.41}, "method": "One cell of this glass, which learned potentials quenched from the melt and DFT then relaxed. One cell's values scatter about the glass's. Springs kept the hot anions from pairing. So fast a quench leaves more disorder than a real glass has, and the composition may really crystallise or unmix. VASP then calculated the cells in r²SCAN+rVV10 at one k-point, without spin. A cell counts as relaxed if no force is over 0.15 eV/Å. A learned potential proposes how the ions follow a strain or a field, and directions in which it slides are pinned. That can leave one cell's modulus a fifth too high. The moduli are Voigt's averages, an upper bound. Neighbours are counted within 1.32 times the cation's usual distance to its three nearest anions, and their means are over the cations. The mean bond length averages each kind of bond's median. The formation energy is from the elements' crystals and molecules, whose runs had their own cutoff and k-meshes, with no correction. The electrons' responses are plain r²SCAN's. The spectrum is of independent electrons on a finer mesh, with the empty bands raised by HSE06's shift. Tauc's line is fitted where α is 30,000 to 200,000 per cm, and no gap is given where it ends well below the cells' lowest transitions. The index is at 633 nm, from ε∞ in a finite field, with that spectrum's dispersion.", "check_against_measurements": {"summary": "Against measurements on dense films and bulk glasses of oxides and oxynitrides, this method's mean error, and its root-mean-square error in a change, were: density 1% low and 5% (45 cases); Young's modulus 18% low and 21% (29 cases); index 1% high and 3% (34 cases); dielectric constant κ 3% low and 37% (76 cases); Tauc gap 13% low and 23% (31 cases, and 1 with no value). Over amorphous materials of all sorts, they were 1% high and 2% for 50 bond lengths, and 1% high and 13% for 53 coordination numbers. No formation energy or thermal conductivity was compared.", "properties": {"density": {"bar": "met", "least_change_taken_as_resolved": "12%"}, "Young's modulus": {"bar": "missed, with an error in a change of 21% (23% among films), against a bar of 11% and 64% for predicting no change", "least_change_taken_as_resolved": "26%"}, "refractive index": {"bar": "missed, with an error in a change of 4.1% among films, against a bar of 3.5% and 19% for predicting no change", "least_change_taken_as_resolved": "7%"}, "dielectric constant κ": {"bar": "missed, with an error in a change of 37% (45% among films), against a bar of 15% and 90% for predicting no change", "least_change_taken_as_resolved": "57%"}, "mean bond length": {"bar": "missed, with an error in a change of 2.7% among films, against a bar of 2% and 22% for predicting no change", "least_change_taken_as_resolved": "4%"}, "mean coordination number": {"bar": "missed, with an error in a change of 13% (15% among films), against a bar of 10% and 69% for predicting no change", "least_change_taken_as_resolved": "17%"}}}, "atoms_in_the_cell": {"Al": 6, "O": 69, "Sn": 21, "W": 6}, "density_g_per_cm3": 6.134, "youngs_modulus_gpa": 113.007, "mean_coordination": 5.424, "mean_bond_length_angstrom": 1.985, "formation_energy_ev_per_atom": -2.044, "bulk_modulus_gpa": 93.637, "shear_modulus_gpa": 43.502, "failures": [], "structure_from_the_learned_potential": {"cubic_cell_side_angstrom": 10.972, "positions_angstrom": {"Al": [[3.715, 5.931, 3.893], [2.178, 6.019, 6.613], [6.493, 2.342, 8.347], [7.167, 4.765, 7.074], [9.989, 5.628, 6.072], [10.78, 0.15, 5.183]], "O": [[10.64, 9.179, 5.36], [8.39, 5.102, 10.87], [8.063, 3.504, 8.103], [5.789, 0.984, 1.439], [2.743, 5.934, 2.447], [3.652, 8.918, 1.484], [5.323, 5.472, 10.293], [5.563, 2.005, 4.479], [10.118, 9.236, 8.543], [2.807, 2.328, 4.535], [7.102, 7.78, 5.111], [4.868, 1.477, 9.064], [1.714, 8.541, 9.407], [7.195, 1.079, 7.289], [2.799, 6.787, 5.132], [0.519, 6.444, 6.313], [3.032, 6.457, 8.114], [1.414, 1.191, 9.836], [9.054, 8.526, 2.669], [7.509, 10.484, 9.639], [5.69, 3.579, 7.272], [5.323, 10.574, 5.553], [5.944, 9.508, 3.25], [1.256, 4.665, 4.123], [6.164, 9.614, 0.687], [7.038, 6.921, 1.872], [10.792, 6.476, 9.151], [1.335, 10.938, 1.554], [6.26, 6.184, 7.824], [3.162, 10.535, 8.348], [0.318, 6.188, 1.641], [9.389, 7.876, 10.82], [8.154, 2.076, 1.545], [10.732, 3.71, 9.245], [7.133, 4.705, 5.367], [5.39, 3.629, 1.292], [7.265, 4.51, 2.638], [8.236, 10.2, 5.603], [4.576, 8.28, 9.47], [2.272, 6.41, 10.818], [3.904, 0.301, 2.969], [3.284, 1.474, 0.702], [0.629, 8.687, 0.521], [9.058, 10.326, 0.87], [6.876, 2.388, 10.134], [1.091, 8.471, 3.013], [9.957, 0.686, 6.743], [10.95, 1.903, 4.525], [1.633, 3.386, 1.319], [4.576, 4.477, 4.167], [7.029, 7.591, 10.124], [10.06, 10.933, 3.464], [9.461, 1.123, 9.22], [8.772, 5.797, 7.388], [10.635, 1.77, 1.054], [2.675, 4.297, 6.473], [7.398, 8.798, 7.688], [1.546, 10.723, 5.229], [9.209, 6.446, 4.642], [10.455, 3.874, 6.316], [4.784, 8.365, 7.1], [3.906, 1.552, 6.641], [3.443, 9.261, 4.54], [1.264, 2.066, 7.303], [8.005, 1.866, 4.046], [2.089, 8.556, 6.878], [5.158, 6.943, 3.871], [3.319, 3.4, 9.658], [10.227, 3.891, 2.594]], "Sn": [[3.424, 0.395, 4.929], [6.947, 0.735, 5.348], [9.272, 4.984, 9.171], [7.08, 6.037, 3.96], [8.581, 10.579, 7.942], [2.933, 1.678, 8.41], [2.107, 7.545, 1.437], [9.7, 1.922, 2.895], [1.594, 8.541, 4.964], [7.821, 8.561, 0.909], [8.214, 0.957, 10.828], [5.23, 8.579, 5.098], [4.396, 3.31, 5.688], [6.652, 5.251, 0.767], [4.948, 2.24, 10.904], [1.234, 3.137, 5.498], [8.916, 8.49, 4.688], [10.254, 2.393, 7.857], [6.494, 2.605, 2.74], [3.458, 5.379, 9.723], [10.662, 9.69, 2.028]], "W": [[1.452, 1.5, 0.626], [10.809, 8.132, 9.759], [3.14, 8.771, 8.301], [0.846, 4.673, 2.363], [6.211, 7.798, 8.557], [4.916, 10.146, 1.966]]}}, "structure_relaxed_by_dft": {"cubic_cell_side_angstrom": 10.959, "positions_angstrom": {"Al": [[3.71, 5.916, 3.876], [2.18, 6.022, 6.603], [6.488, 2.34, 8.336], [7.154, 4.758, 7.061], [9.979, 5.628, 6.053], [10.758, 0.148, 5.181]], "O": [[10.615, 9.163, 5.354], [8.385, 5.087, 10.846], [8.051, 3.505, 8.09], [5.781, 0.991, 1.453], [2.718, 5.926, 2.443], [3.639, 8.918, 1.478], [5.321, 5.486, 10.287], [5.549, 2.002, 4.475], [10.111, 9.234, 8.544], [2.799, 2.324, 4.531], [7.084, 7.773, 5.108], [4.871, 1.473, 9.052], [1.714, 8.535, 9.408], [7.19, 1.079, 7.275], [2.813, 6.77, 5.124], [0.523, 6.456, 6.283], [3.031, 6.463, 8.104], [1.4, 1.195, 9.826], [9.035, 8.523, 2.67], [7.491, 10.484, 9.628], [5.681, 3.568, 7.26], [5.308, 10.556, 5.564], [5.923, 9.521, 3.251], [1.247, 4.666, 4.126], [6.165, 9.597, 0.695], [7.027, 6.913, 1.866], [10.791, 6.459, 9.121], [1.34, 10.923, 1.58], [6.249, 6.158, 7.814], [3.162, 10.52, 8.35], [0.303, 6.183, 1.626], [9.378, 7.853, 10.805], [8.139, 2.073, 1.552], [10.719, 3.709, 9.242], [7.089, 4.696, 5.351], [5.377, 3.636, 1.292], [7.279, 4.499, 2.632], [8.223, 10.192, 5.572], [4.583, 8.276, 9.469], [2.284, 6.407, 10.811], [3.886, 0.308, 2.98], [3.301, 1.422, 0.674], [0.628, 8.682, 0.522], [9.061, 10.309, 0.854], [6.875, 2.389, 10.123], [1.08, 8.452, 3.019], [9.942, 0.679, 6.738], [10.935, 1.9, 4.527], [1.648, 3.361, 1.328], [4.562, 4.453, 4.136], [7.028, 7.583, 10.102], [10.045, 10.927, 3.459], [9.457, 1.124, 9.217], [8.759, 5.799, 7.358], [10.618, 1.749, 1.057], [2.676, 4.301, 6.468], [7.407, 8.79, 7.674], [1.532, 10.705, 5.229], [9.191, 6.429, 4.623], [10.444, 3.879, 6.319], [4.787, 8.343, 7.09], [3.891, 1.546, 6.634], [3.42, 9.239, 4.535], [1.266, 2.069, 7.305], [7.996, 1.878, 4.061], [2.102, 8.542, 6.868], [5.152, 6.925, 3.852], [3.318, 3.398, 9.651], [10.218, 3.885, 2.587]], "Sn": [[3.408, 0.388, 4.926], [6.927, 0.73, 5.341], [9.264, 4.99, 9.142], [7.074, 6.034, 3.946], [8.569, 10.564, 7.934], [2.933, 1.663, 8.407], [2.104, 7.551, 1.436], [9.684, 1.931, 2.902], [1.576, 8.514, 4.968], [7.819, 8.55, 0.901], [8.225, 0.959, 10.82], [5.211, 8.566, 5.08], [4.389, 3.307, 5.681], [6.657, 5.244, 0.764], [4.952, 2.239, 10.893], [1.233, 3.134, 5.496], [8.894, 8.476, 4.684], [10.25, 2.387, 7.856], [6.479, 2.615, 2.748], [3.461, 5.375, 9.709], [10.65, 9.68, 2.031]], "W": [[1.457, 1.493, 0.638], [10.807, 8.114, 9.751], [3.147, 8.749, 8.3], [0.852, 4.678, 2.357], [6.204, 7.787, 8.533], [4.904, 10.162, 1.95]]}}, "run_times": ["melt and quench on the learned potential PET-MAD-S 1.6 (with VASP's single points, to correct its pressure), 6 runs (98 to 102 atoms): 2,033 to 4,803 s each on 16 vCPUs (AMD EPYC, Intel Xeon).", "r²SCAN+rVV10 relaxation in VASP, 6 runs (98 to 102 atoms): 303 to 3,990 s each on 16 vCPUs (AMD EPYC, Intel Xeon).", "r²SCAN response to a field in VASP, 4 runs (98 to 102 atoms): 1,471 to 3,350 s each on 16 vCPUs (AMD EPYC, Intel Xeon).", "r²SCAN+rVV10 force constants in VASP, 4 runs (98 to 102 atoms): 682 to 744 s each on 16 vCPUs (AMD EPYC, Intel Xeon).", "r²SCAN+rVV10 elastic constants in VASP, 6 runs (98 to 102 atoms): 1,141 to 2,550 s each on 16 vCPUs (AMD EPYC, Intel Xeon).", "HSE06 levels in VASP, 4 runs (98 to 102 atoms): 161 to 425 s each on 16 vCPUs (AMD EPYC, Intel Xeon).", "r²SCAN optical spectrum in VASP, 4 runs (98 to 102 atoms): 1,279 to 2,205 s each on 16 vCPUs (AMD EPYC, Intel Xeon)."]}